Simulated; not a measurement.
{"formula": "La2AuInTe5", "space_group": "Cmc2_1", "property": "band gap under pressure", "method": {"name": "r²SCAN+rVV10, from cells of slightly less and more volume with the shape and atoms relaxed, at 0 K", "program": "dft", "known_error": "In our tests of r²SCAN on nine mostly stiff crystals without moments, the gap's dE/d ln V was on average 1.0 eV from the measured one and its dE/dP 7 meV per GPa, though a soft crystal's error per GPa can be many times that."}, "notes": ["The slopes leave out spin–orbit coupling, which can change them.", "The remaining notes are on the crystal's structure and ground state.", "Without spin–orbit coupling, a narrow gap in r²SCAN+rVV10 of a compound of Sb, Te, Hg or Tl can be too wide as well as too narrow.", "With spin–orbit coupling a gap in r²SCAN+rVV10 is usually too narrow, so it needn't be nearer the real one than the gap without."], "caution": "The crystal's structure or ground state is in some doubt; see the notes after the results.", "values": {"gap_slope_with_pressure_meV_per_GPa": 22.5, "gap_slope_with_log_volume_eV": -1.09, "least_direct_gap_slope_with_log_volume_eV": -1.11, "hydrostatic_bulk_modulus_GPa": 48.7}, "structure": {"cell": {"a": 4.493, "b": 19.534, "c": 13.108}, "sites": [["La", "4a", 0, 0.1186, 0], ["La", "4a", 0, 0.126, 0.379], ["Au", "4a", 0, 0.2608, 0.5666], ["In", "4a", 0, 0.4139, 0.2102], ["Te", "4a", 0, 0.0374, 0.6028], ["Te", "4a", 0, 0.3032, 0.3471], ["Te", "4a", 0, 0.3105, 0.0343], ["Te", "4a", 0, 0.3691, 0.6892], ["Te", "4a", 0, 0.4958, 0.3944]], "relaxed_in": "r²SCAN+rVV10", "starting_structure": "a calculated one from the Alexandria database"}, "ground_state": {"method": "r²SCAN+rVV10", "program": "dft", "energy_above_hull_meV_per_atom": 61, "band_gap_eV": 0.58, "band_gap_with_spin_orbit_eV": 0.42, "magnetic_order": "none"}, "notes_on_the_results": {"notes": ["With 2% less and more volume (steps of 0.02 in ln V), and the shape and atoms relaxed, the pressure changes by +1.02 and −0.93 GPa, which is a bulk modulus of 48.7 GPa. Each 1% of volume changes a by 0.22%, b by 0.41% and c by 0.37%.", "The r²SCAN+rVV10 gap changes by +22 meV when squeezed and by −22 meV when stretched, so dE/d ln V is −1.09 eV and dE/dP is 22.5 meV per GPa.", "The least direct gap changes by +23 meV when squeezed and by −22 meV when stretched, so its dE/d ln V is −1.11 eV and its dE/dP is 22.8 meV per GPa.", "The remaining notes are on the crystal's structure and ground state.", "The ground state's band edges weren't searched for again with spin–orbit coupling, so its gap with that may be too wide."]}, "run_times": {"this_property": ["r²SCAN+rVV10 relaxation in a fixed cell, 6 runs (18 atoms, 80 k-points): from 63 s (5 steps) to 3.1 min (6 steps) on 16 vCPUs (Intel Xeon), summing to 10 min.", "r²SCAN+rVV10 single point with band energies, 3 runs (18 atoms, 80 k-points, bands at 22 k-points): 37 to 40 s each on 16 vCPUs (Intel Xeon), summing to 1.9 min.", "Together these used 3.2 vCPU-hours."]}}